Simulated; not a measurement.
{"formula": "Bi6ZnO7(PO4)2", "space_group": "C2", "property": "point defect", "of": {"defect": "Bi on Zn's site"}, "method": {"name": "DD-RSH-CAM supercell at one k-point, with the atoms held where r²SCAN left them after a search in PBEsol, and corrected for its size", "program": "VASP 6.6.1, with our DFT code for the band gap and the permittivities, and pydefect 0.10.1 for the correction"}, "notes": ["Charges from +3 to +1 were calculated, in a supercell of 144 atoms whose images lie 11.2 Å apart. There, at one mean-value k-point, away from Γ, VASP relaxed eleven defect structures with PBEsol, and then, with r²SCAN, the best at each charge that the defect held. A relaxation stops, often at its first step in the second functional, once it is predicted to gain under 4 meV more in the first or 8 meV in the second, and that gain is counted. One that runs out of steps may have up to 50 meV left. The size correction (after Kumagai and Oba) uses a static permittivity of 20 to 38 by axis.", "Only the nearest neighbours are listed, so longer bonds may be left out.", "In our tests on nine oxides of Zn, Cd or main-group metals, DD-RSH-CAM's gap was always wider than the measured one, by 0.7 eV on average. So this gap may be too wide, and levels may lie nearer one edge or both than is given.", "The remaining notes are on the crystal's structure and ground state.", "With spin–orbit coupling a gap in r²SCAN is usually too narrow, so it needn't be nearer the real one than the gap without."], "caution": "Some of these results are doubtful; see the notes after them.", "values": {"host_band_gap_eV": 4.98, "stable_charges": null, "transition_levels": [{"charges": "+3/+1", "above_valence_band_eV": 1.64, "below_conduction_band_eV": 3.34}, {"charges": "+1/0", "above_valence_band_eV": null, "below_conduction_band_eV": null}]}, "structure": {"cell": {"a": 15.232, "b": 5.456, "c": 17.123, "beta": 104.6}, "sites": [["Bi", "4c", 0.0219, 0, 0.4039], ["Bi", "4c", 0.0278, 0.543, 0.7444], ["Bi", "4c", 0.0709, 1.0072, 0.924], ["Bi", "4c", 0.0958, 0.5032, 0.0881], ["Bi", "4c", 0.1429, 0.0201, 0.244], ["Bi", "4c", 0.2083, 0.4855, 0.3904], ["Zn", "4c", 0.1893, 0.9761, 0.77], ["P", "4c", 0.1389, 0.4371, 0.5754], ["P", "4c", 0.2163, 0.4667, 0.8979], ["O", "2a", 0, 0.26, 0], ["O", "2a", 0, 0.7502, 0], ["O", "4c", 0.0229, 0.7373, 0.1612], ["O", "4c", 0.0327, 0.2333, 0.1595], ["O", "4c", 0.0516, 0.3837, 0.6044], ["O", "4c", 0.0688, 0.911, 0.7099], ["O", "4c", 0.0924, 0.7201, 0.3375], ["O", "4c", 0.0944, 0.2102, 0.3365], ["O", "4c", 0.1409, 0.2719, 0.5026], ["O", "4c", 0.1438, 0.7087, 0.5553], ["O", "4c", 0.1754, 0.6945, 0.8462], ["O", "4c", 0.176, 0.4502, 0.9706], ["O", "4c", 0.1808, 0.2386, 0.8438], ["O", "4c", 0.1795, -0.0239, 0.0835], ["O", "4c", 0.2063, 0.4034, 0.2646], ["O", "4c", 0.2222, 0.3598, 0.6449]], "relaxed_in": "r²SCAN", "starting_structure": "a calculated one from the Materials Project"}, "ground_state": {"method": "r²SCAN", "program": "our DFT code", "energy_above_hull_meV_per_atom": 0, "magnetic_order": "none"}, "notes_on_the_results": {"notes": ["VASP then ran DD-RSH-CAM on three of the defect's structures and on the perfect cell, with the atoms held. Those are the states that were stable in r²SCAN or might become so, and the hybrid hasn't tested any other charge. The valence-band top is the perfect cell's highest level, moved by r²SCAN's step from its k-point to the true top, and the gap of 5.0 eV is DD-RSH-CAM's by our DFT code. These values leave out spin–orbit coupling, which narrows the ground state's gap by 0.39 eV. DD-RSH-CAM's share of exact exchange falls from 100% at short range to 22% at long range, which is the inverse of the crystal's electronic permittivity, and is half way between at 0.4 Å.", "The study in r²SCAN has these doubts. No charge more negative than +1 was calculated. The defect may rearrange again to take more carriers, so which of those are stable isn't known. The hybrid ran only on its structures, so a level beside a charge of 0 isn't settled here either.", "As the Fermi level rises through the gap, the defect's charge seems to go from +3 to +1, then 0. (+3/+1) lies 1.64 eV above the valence-band top and 3.34 eV below the conduction-band bottom. It takes more than one electron at once (negative U), and there the charge +2 lies 0.34 eV higher. (+1/0) isn't settled: at a charge of 0, its electron might trap itself in so polar a crystal, and no distortion that would trap it was calculated. It isn't known whether the defect can turn negative.", "Counting from the valence-band top, the study from r²SCAN's energies, in HSE06's gap of 4.1 eV, has (+3/+1) at 1.05 eV; (+1/0) not settled. That puts (+3/+1) 3.01 eV below HSE06's conduction-band bottom. Not all of that study's levels are settled.", "At a charge of +3, it has 6 O at 1.99 to 2.26 Å, where Zn had 4 O at 1.87 to 2.06 Å, and lies 0.5 Å off the site, and one O atom has moved 1.2 Å towards the defect's site. At a charge of +1, it has 5 O at 2.08 to 2.50 Å, where Zn had 4 O at 1.87 to 2.06 Å, and lies 0.4 Å off the site, and 2 O atoms have moved 1.2 to 1.3 Å away from the defect's site.", "At a charge of +3, DD-RSH-CAM leaves a force of 1.4 eV/Å, net of any in the perfect cell, on an atom, so that state might gain up to some tenths of an eV by relaxing.", "The remaining notes are on the crystal's structure and ground state.", "The ground state's band edges weren't searched for again with spin–orbit coupling, so its gap with that may be too wide.", "Without spin–orbit coupling, a wide gap in r²SCAN of an oxide of Bi is typically within about 10% of the measured edge of absorption."], "on_the_method": {"known_error": "This sort of defect wasn't checked systematically, but donors' levels deeper than 0.1 eV were 0.4 eV from measured ones on average, and anion vacancies' 0.2 eV."}}, "run_times": {"this_property": ["Our DFT code, r²SCAN DFPT permittivity and Born charges with their ground state (48 atoms, 25 k-points, further k-points of its own for the field's response): 69 s on 16 vCPUs (AMD EPYC).", "Our DFT code, RPA@r²SCAN dielectric matrix at one q-point with its ground state (48 atoms, 3 k-points, 2,872 empty bands, 100 eV screening cutoff): 7.0 min on 16 vCPUs (AMD EPYC).", "Our DFT code, DD-RSH-CAM single point (48 atoms, 12 k-points): 5.2 min on 32 vCPUs (AMD EPYC).", "Our DFT code, DD-RSH-CAM's screened stand-in single point with band energies (48 atoms, 12 k-points, bands at 5 k-points): 8.7 min on 32 vCPUs (AMD EPYC).", "Our DFT code, r²SCAN single point, 2 runs (48 atoms): 20 s (25 k-points) and 49 s (80 k-points) on 16 vCPUs (AMD EPYC).", "Our DFT code, HSE06 single point with band energies (48 atoms, 12 k-points, bands at 5 k-points): 7.1 min on 32 vCPUs (AMD EPYC).", "Our DFT code, r²SCAN single point with band energies (48 atoms, 36 k-points, bands at 4 k-points): 28 s on 16 vCPUs (AMD EPYC).", "Our DFT code, r²SCAN DFPT Γ-point phonons, permittivity and Born charges with their ground state (48 atoms, 25 k-points, further k-points of its own for the field's response): 9.5 min on 16 vCPUs (AMD EPYC).", "pydefect, finite-size charge corrections, 17 runs: 2 to 4 s each on 4 vCPUs (AMD EPYC), summing to 52 s.", "Its runs, timed or not, include those on the perfect crystal, and the semilocal search for the defect's structures."]}}